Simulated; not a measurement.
{"formula": "HoBiBr6", "space_group": "C2", "property": "refractive index and optical absorption", "method": {"name": "r²SCAN+rVV10 by independent particles, moved to HSE06's gap, without excitons, local fields, phonons or spin–orbit coupling", "program": "our DFT code", "known_error": "We have no test with 4f electrons held in the core, and in our tests on 54 other crystals with direct gaps over 1.2 eV, it missed the refractive index measured below the gap by 3% on average."}, "notes": ["Local fields would lower the index and the absorption most for light polarised perpendicular to its layers. In our tests on four layered semiconductors, that index less the one within the layers was 0.2 to 0.6 too high, so a large birefringence may be half the real one, and a small one many times too small or of the wrong sign. If p, d or f levels of Bi form a band edge, spin–orbit coupling mixes them, which can shrink the spread between polarisations. The 4f electrons of Ho are held in the core, so every transition from or to them is missing, and the real crystal can absorb light below these onsets.", "The onsets share the error of HSE06's gap. In our tests on 56 compounds of Tl, Pb or Bi, HSE06 without spin–orbit coupling missed the measured gap by 0.5 eV on average, and was usually too wide.", "Coordinates of k are in the reciprocal axes of the conventional cell.", "The remaining notes are on the crystal's structure and ground state.", "Ho is calculated as trivalent, with its 4f electrons held in the core, so their moment and levels are left out. Its PAW file is pslibrary's, regenerated with an added f projector that was set by agreement with VASP.", "Without spin–orbit coupling, the gap in r²SCAN+rVV10 of a compound of Pb, Bi or Po can be far wider than the real one, as it is in PbTe and Bi₂Te₃.", "With spin–orbit coupling a gap in r²SCAN+rVV10 is usually too narrow, so it needn't be nearer the real one than the gap without.", "The ground state's values with spin–orbit coupling are our DFT code's without it, plus the changes that VASP finds in r²SCAN, since our DFT code can't add it with our PAW files that hold 4f electrons in the core."], "caution": "Some of these results are doubtful; see the notes after them.", "values": {"refractive_index_at_long_wavelengths": 2.08, "electronic_permittivity": 4.31, "refractive_index_at_589_nm": 2.16, "refractive_index_at_589_nm_by_polarisation": {"perpendicular to the ab plane": 2.12, "along a": 2.18, "along b": 2.19}, "birefringence_at_long_wavelengths": 0.054, "birefringence_at_589_nm": 0.064, "abbe_number": 16, "onset_of_direct_absorption_at_1_per_μm_eV": 4.43, "onset_above_band_gap_eV": 0.03, "onset_of_direct_absorption_at_10_per_μm_eV": 4.51, "direct_absorption_at_589_nm_per_μm": 0, "efficiency_of_an_ideal_solar_cell_0.5_μm_thick_by_direct_absorption_percent": 0.0}, "structure": {"cell": {"a": 7.094, "b": 12.276, "c": 6.769, "beta": 110.27}, "sites": [["Ho", "2a", 0, 0, 0], ["Bi", "2a", 0, 0.6673, 0], ["Br", "4c", 0.2394, 0.0025, 0.7504], ["Br", "4c", 0.237, 0.8385, 0.2562], ["Br", "4c", 0.2523, 0.6593, 0.7485]], "relaxed_in": "r²SCAN+rVV10", "starting_structure": "a calculated one from the Open Quantum Materials Database"}, "ground_state": {"method": "r²SCAN+rVV10", "program": "our DFT code", "energy_above_hull_meV_per_atom": 0, "magnetic_order_without_4f_moments": "none"}, "notes_on_the_results": {"notes": ["Every transition is moved up by 0.48 eV, which makes the least direct gap 4.43 eV, as in HSE06. The band gap in HSE06 is 4.40 eV, and without phonons nothing is absorbed between the two.", "The transition across r²SCAN+rVV10's least direct gap, at a point near k = (0.2, 0, 0.24), is allowed: its Kane energy 2|p|²/m is 1.35 eV, as a mean over polarisations.", "Some polarisation reaches 1 per μm at 4.43 eV, and at 4.55 eV all of them do, a spread of 0.12 eV. The first polarisation lies at 40° from c and the last along b, 90° apart.", "Up to 11 eV, the mean ε₂, smoothed by 0.1 eV, has peaks of 8.9 at 4.9 eV, 7.9 at 6.0 eV and 3.9 at 8.4 eV.", "Spin–orbit coupling, which is left out, narrows the least direct gap by an estimated 1.03 eV, and may move the onsets by as much.", "The remaining notes are on the crystal's structure and ground state.", "The ground state's band edges weren't searched for again with spin–orbit coupling, so its gap with that may be too wide."]}, "run_times": {"this_property": ["Our DFT code, HSE06 single point with band energies (8 atoms, 3×3×3 k-mesh, bands at 8 k-points): 52 s on 16 vCPUs (AMD EPYC 9R45).", "Our DFT code, r²SCAN+rVV10 single point with independent-particle optics (8 atoms, 4×4×4 k-mesh, 87 bands, k·p interpolation between the k-points): 67 s on 4 vCPUs (Intel Xeon).", "Our DFT code, r²SCAN+rVV10 single point with independent-particle optics (8 atoms, 4×4×4 k-mesh, 1 k-point for the optics, 28 empty bands): 53 s on 4 vCPUs (Intel Xeon).", "Together these used 22 vCPU-minutes."]}}